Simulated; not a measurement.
{"formula": "Zn4MnTe5", "space_group": "Cm", "property": "surface energy and band edges", "of": {"face": "(1 1 -4)", "terminations": ["Zn4MnTe5, with Zn4MnTe5 at 2.17 Å beneath it as cut", "Zn4MnTe5, with Zn4MnTe5 at 2.17 Å beneath it as cut"]}, "method": {"name": "r²SCAN+rVV10 on a slab, with HSE06 for the band edges that are marked so", "program": "dft", "known_error": "Magnets with a gap are untested, and on ten faces of other crystals ionisation energies were on average 0.8 eV too low in r²SCAN and 0.4 eV off in HSE06, and up to 1.7 and 1.1 too low."}, "notes": ["The slab was started in the crystal's magnetic order, and no other was tried at the face.", "The moments are sizes, for each element's outermost atoms, however deep those lie. Each is within a sphere whose radius is about 0.4 of its atom's shortest bond, so a change in that bond at the face changes the value by that alone.", "The cut breaks 6.0 Zn–Te (2.63 to 2.64 Å) and 1.5 Mn–Te (2.70 to 2.71 Å) bonds per nm², for the two new faces together.", "The slab's two sides end in the same planes, but their atoms may lie differently, so its energy and stress are their means, and any pair of numbers has one for each.", "The slab's atoms weren't shaken in DFT, so any distortion that orders the orbitals at the face may have been missed. In our tests with a U on six faces whose ions have a choice of orbitals, shaking lowered two surface energies, by 12 and 23%.", "The slab is bare and stoichiometric. A learned potential (PET-OMat) chose its cut and starting positions, from which r²SCAN+rVV10 relaxed it, with its middle held. A reconstruction may have been missed.", "The remaining notes are on the crystal's structure and ground state.", "Without a U, the gap in r²SCAN+rVV10 of a compound with moments on an open d shell can be several times too narrow.", "With spin–orbit coupling a gap in r²SCAN+rVV10 is usually too narrow, so it needn't be nearer the real one than the gap without.", "r²SCAN+rVV10 can choose the wrong magnetic order, or give one to a crystal that really has none."], "caution": "The crystal's structure or ground state is in some doubt; see the notes after the results.", "values": {"mean_surface_energy_J_per_m2": 0.46, "ionisation_energy_eV": [5.46, 5.44], "electron_affinity_eV": [3.52, 3.5], "ionisation_energy_hse06_eV": [5.75, 5.73], "electron_affinity_hse06_eV": [3.26, 3.24], "mean_tensile_surface_stress_averaged_over_directions_N_per_m": 0.3, "outer_atoms_move_out_from_slab_middle_A": [{"Te": 0.2, "Zn": -0.56, "Mn": -0.54}, {"Te": 0.2, "Zn": -0.56, "Mn": -0.58}], "moment_within_spheres_of_topmost_atoms_μB": [{"Mn": 4.39}, {"Mn": 4.38}], "their_moment_within_spheres_in_the_crystal_μB": [{"Mn": 4.33}, {"Mn": 4.33}]}, "structure": {"cell": {"a": 14.362, "b": 4.313, "c": 10.618, "beta": 119.38}, "sites": [["Zn", "2a", 0, 0, 0], ["Zn", "2a", 0.1998, 0, 0.7959], ["Zn", "2a", 0.403, 0, 0.6063], ["Zn", "2a", 0.6041, 0, 0.4026], ["Mn", "2a", 0.802, 0, 0.2013], ["Te", "2a", 0.0065, 0, 0.2525], ["Te", "2a", 0.1969, 0, 0.0425], ["Te", "2a", 0.4003, 0, 0.8526], ["Te", "2a", 0.6002, 0, 0.6486], ["Te", "2a", 0.8039, 0, 0.458]], "relaxed_in": "r²SCAN+rVV10", "starting_structure": "a guess, made by putting other elements into another crystal's structure, and relaxing or resizing it with learned potentials", "slab": {"atoms": 160, "thickness_A": 17.3, "surface_cell": {"a": 15.0, "b": 17.82, "gamma": 97.9}}}, "ground_state": {"method": "r²SCAN+rVV10", "program": "dft", "energy_above_hull_meV_per_atom": 11, "magnetic_order": "antiferromagnetic"}, "notes_on_the_results": {"notes": ["The values leave out spin–orbit coupling, which takes the crystal's gap from 1.94 to 1.73 eV, and can move both band edges.", "The remaining notes are on the crystal's structure and ground state.", "The ground state's band edges weren't searched for again with spin–orbit coupling, so its gap with that may be too wide."]}, "run_times": {"this_property": ["The learned potential PET-OMat, first guess at the structure, which DFT may not use (20 atoms): 7 s on 4 vCPUs (AMD EPYC).", "The learned potential PET-OMat, screening and relaxations of candidate slabs, 8 runs: from 8 s (at most 96 atoms) to 4.2 min (at most 96 atoms, 12 faces) on 16 vCPUs, summing to 11 min.", "r²SCAN+rVV10 relaxation in a fixed cell, 3 runs (100 atoms, 2 k-points, spin-polarised, cell with vacuum, 4 steps): 1.7 to 6.5 min each on 16 vCPUs, summing to 9.9 min.", "r²SCAN+rVV10 relaxation in a fixed cell, 3 runs (160 atoms, 2 k-points, spin-polarised, cell with vacuum): from 3.9 min to 6.5 min (both of those: 4 steps) on 32 vCPUs (Intel Xeon), summing to 15 min.", "r²SCAN+rVV10 single point, 28 runs (spin-polarised): from 13 s (20 atoms, 24 k-points) to 17 min (60 atoms, 35 k-points, cell with vacuum) on 16 vCPUs, summing to 2.3 h.", "r²SCAN+rVV10 single point with band energies, 2 runs (spin-polarised): 21 s (20 atoms, 18 k-points, bands at 1 k-point) and 41 min (160 atoms, 2 k-points, bands at 10 k-points, cell with vacuum) on 16 vCPUs (Intel Xeon).", "r²SCAN+rVV10 single point with band energies, 2 runs (160 atoms, spin-polarised, cell with vacuum): 30 min (3 k-points, bands at 11 k-points) and 46 min (4 k-points, bands at 14 k-points) on 32 vCPUs (Intel Xeon).", "HSE06 single point with band energies (20 atoms, 18 k-points, bands at 1 k-point, spin-polarised): 86 s on 32 vCPUs (Intel Xeon).", "HSE06 single point, 3 runs (100 atoms, spin-polarised, cell with vacuum): from 10 min (1 k-point) to 16 min (2 k-points) on 16 vCPUs, summing to 39 min.", "Together these used 114 vCPU-hours.", "These runs were for 8 cuts of its faces together."]}}